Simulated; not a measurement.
{"formula": "C4H13NO6P2Zn", "space_group": "P-1", "property": "Bader charges", "method": {"name": "r²SCAN+rVV10, with Bader's analysis of the density", "program": "our DFT code", "known_error": "In our tests on over 100 crystals, our DFT code's and VASP's mean charges of an element differed by 0.01 e in the median, and by about 0.3 e at most, in perchlorates, where our DFT code's match a calculation with all the electrons."}, "notes": ["Sites are numbered by element in the order of the structure's list, and are given only where an element's atoms differ by 0.05 e or more.", "A Bader charge is not an oxidation state: in a salt it's usually smaller, and in an alloy it also counts how the atoms share the space.", "Our own script averages the atoms' charges, and gives any maximum of the density on a bond between two like atoms of a non-metal or metalloid to those atoms.", "The remaining notes are on the crystal's structure and ground state.", "The gap in r²SCAN+rVV10 is typically 20 to 30% too narrow, by our tests."], "structure": {"cell": {"a": 4.802, "b": 9.891, "c": 10.291, "alpha": 94.08, "beta": 97.98, "gamma": 90.57}, "sites": [["N", "2i", 0.1504, 0.0557, 0.1905], ["H", "2i", 0.0593, 0.4176, 0.3471], ["H", "2i", -0.0084, 0.0608, 0.2485], ["H", "2i", 0.0974, 0.6247, 0.2287], ["H", "2i", 0.066, 0.4841, 0.9037], ["H", "2i", 0.1059, 0.1194, 0.114], ["H", "2i", 0.1583, 0.9579, 0.1508], ["H", "2i", 0.1839, 0.6761, 0.7683], ["H", "2i", 0.2618, 0.579, 0.4858], ["H", "2i", 0.3118, 0.3953, 0.6527], ["H", "2i", 0.3384, 0.0826, 0.2482], ["H", "2i", 0.32, 0.7267, 0.0068], ["H", "2i", 0.4676, 0.3408, 0.4013], ["H", "2i", 0.5032, 0.4904, 0.7888], ["Zn", "2i", 0.3504, 0.1116, 0.6288], ["C", "2i", 0.1068, 0.4073, 0.827], ["C", "2i", 0.1658, 0.5988, 0.6859], ["C", "2i", 0.292, 0.4681, 0.7362], ["C", "2i", 0.3041, 0.6498, 0.5732], ["P", "2i", 0.1809, 0.8135, 0.5288], ["P", "2i", 0.2347, 0.2608, 0.9079], ["O", "2i", 0.001, 0.2097, 0.9785], ["O", "2i", 0.1406, 0.1914, 0.4827], ["O", "2i", 0.2666, 0.8484, 0.3973], ["O", "2i", 0.3039, 0.9155, 0.6441], ["O", "2i", 0.3391, 0.1554, 0.8126], ["O", "2i", 0.5044, 0.6924, 0.986]], "relaxed_in": "r²SCAN+rVV10", "starting_structure": "a measured one from the Crystallography Open Database"}, "values": {"mean_charges_e": {"N": -1.19, "H": 0.22, "Zn": 1.39, "C": -0.33, "P": 3.66, "O": -1.51}, "charges_of_unlike_sites_e": {"H1": -0.01, "H2": 0.5, "H3": 0.05, "H4": 0.04, "H5": 0.53, "H6": 0.49, "H7": 0.02, "H8": 0.02, "H9": 0.01, "H10": 0.5, "H11": 0.66, "H12": 0.06, "H13": 0.02, "C1": -0.7, "C2": 0.04, "C3": 0.03, "C4": -0.69, "O1": -1.54, "O2": -1.51, "O3": -1.52, "O4": -1.52, "O5": -1.53, "O6": -1.47}, "mean_basin_volumes_Å3": {"N": 15.9, "H": 4.9, "Zn": 10.3, "C": 9.4, "P": 3.4, "O": 16.8}}, "ground_state": {"method": "r²SCAN+rVV10", "program": "our DFT code", "energy_above_hull_meV_per_atom": 24, "magnetic_order": "none"}, "notes_on_the_results": {"notes": ["The basins leave out 3% of the cell, where the density is under 0.001 electrons per bohr³."]}, "run_times": {"this_property": ["Our DFT code, r²SCAN+rVV10 single point with Bader charges (54 atoms, 84 k-points): 43 s on 16 vCPUs (AMD EPYC)."]}}